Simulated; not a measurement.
{"formula": "C6H16Cl2N2Pd", "space_group": "Cc", "property": "spin–orbit splittings at the band edges", "method": {"name": "r²SCAN with spin–orbit coupling", "program": "dft", "known_error": "In our tests on 11 semiconductors with no atom heavier than tellurium, r²SCAN's split-off energies were typically 5% under the measured ones (in Carrier and Wei, arXiv:cond-mat/0403409), while its gaps are usually too narrow, and its spin splittings have had only one test against measurement (Sakano et al., arXiv:1205.3005)."}, "notes": ["The bands, and so the gap, were made self-consistent with spin–orbit coupling, with no atom moved.", "Coordinates of k are in the reciprocal axes of the conventional cell.", "The remaining notes are on the crystal's structure and ground state.", "In a crystal of molecules, the gap in r²SCAN+rVV10 was typically 35 to 45% narrower than by G₀W₀ in our tests."], "values": {"r²SCAN_gap_without_the_coupling_eV": 2.68, "r²SCAN_gap_with_the_coupling_eV": 2.62, "valence_top_at": "near k = (0, 0.06, 0)", "conduction_bottom_at": "zone-boundary point k = (1, 0, 0)", "valence_spin_splitting_meV": 4, "valence_spin_splitting_coefficient_α_eV_Å": "under 0.05", "conduction_spin_splitting_meV": 0, "conduction_spin_splitting_coefficient_α_eV_Å": "under 0.05"}, "structure": {"cell": {"a": 15.931, "b": 5.856, "c": 11.736, "beta": 114.75}, "sites": [["N", "4a", 0, 0.0191, 0], ["N", "4a", 0.1847, 0.1516, 0.1422], ["H", "4a", 0.0162, 0.2659, 0.877], ["H", "4a", 0.0547, 0.2312, 0.419], ["H", "4a", 0.0898, 0.2529, 0.5833], ["H", "4a", 0.1479, 0.122, 0.9488], ["H", "4a", 0.1976, 0.1318, 0.7607], ["H", "4a", 0.2031, 0.4482, 0.0535], ["H", "4a", 0.2199, 0.1006, 0.5392], ["H", "4a", 0.2527, 0.1231, 0.3385], ["H", "4a", 0.2616, 0.4485, 0.2206], ["H", "4a", 0.3022, 0.0416, 0.7532], ["H", "4a", 0.3042, 0.2784, 0.1298], ["H", "4a", 0.3666, 0.4797, 0.9932], ["H", "4a", 0.4054, 0.25, 0.927], ["H", "4a", 0.4071, 0.2399, 0.3831], ["H", "4a", 0.4379, 0.4613, 0.3022], ["H", "4a", 0.4506, 0.2819, 0.0926], ["Pd", "4a", 0.0598, 0.2459, 0.1473], ["C", "4a", 0.0766, 0.1332, 0.5062], ["C", "4a", 0.1607, 0.0074, 0.0277], ["C", "4a", 0.2377, 0.0159, 0.2564], ["C", "4a", 0.2421, 0.3456, 0.1362], ["C", "4a", 0.4255, 0.3739, 0.0039], ["C", "4a", 0.4633, 0.3451, 0.3828], ["Cl", "4a", 0.1352, 0.4985, 0.3102], ["Cl", "4a", 0.4184, 0.1626, 0.6492]], "relaxed_in": "r²SCAN+rVV10", "starting_structure": "a measured one from the Crystallography Open Database"}, "ground_state": {"method": "r²SCAN+rVV10", "program": "dft", "energy_above_hull_meV_per_atom": 156, "magnetic_order": "none"}, "notes_on_the_results": {"notes": ["Without the coupling, neither edge is a threefold level that lies clear of the other bands, so no split-off energy is given.", "Spins at the valence edge: the band's two branches lie 3.9 meV apart. The edge lies 0.060 Å⁻¹ from Γ, where time reversal makes them meet, and 1.2 meV higher than the band there. Near Γ they have no splitting that is linear in k, or one with a coefficient under 0.05 eV Å. The fit gives about 0.046, which is too small to be resolved here.", "Spins at the conduction edge: the band's two branches lie within 1 meV of each other. Near the zone-boundary point k = (1, 0, 0) they have no splitting that is linear in k, or one with a coefficient under 0.05 eV Å. The fit gives about 0.018, which is too small to be resolved here."]}, "run_times": {"this_property": ["r²SCAN single point, 2 runs (54 atoms): 8 s (24 k-points) and 13 s (100 k-points) on 16 vCPUs (AMD EPYC).", "r²SCAN single point with band energies, 2 runs (54 atoms, 24 k-points): 16 s (bands at 61 k-points) and 59 s (bands at 64 k-points) on 16 vCPUs.", "r²SCAN+SOC single point with band energies (54 atoms, 24 k-points, with a search for the band edges over many further k-points): 86 s on 16 vCPUs (AMD EPYC).", "Together these used 49 vCPU-minutes."]}}